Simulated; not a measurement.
{"formula": "Zr2Pt3", "space_group": "Cmcm", "property": "electric field gradients and quadrupole couplings", "method": {"name": "r²SCAN", "program": "dft", "known_error": "These runs use's own PAW data, which differ from the ground state's."}, "notes": ["The gradients are for atoms at rest. Vzz is the tensor's principal value of largest size. A coupling is the size of eQVzz/h, for the isotope's tabulated quadrupole moment Q (Stone, IAEA, INDC(NDS)-0833, 2021). A site's number counts its element's sites in the structure's order.", "Spin–orbit coupling is left out, which can move the gradients at and beside Pt. In our tests it moved some heavy elements' by next to nothing, and Bi's in Bi₂Se₃ by over half."], "caution": "Some of these results are doubtful; see the notes after them.", "values": {"sites": {"Zr": {"Vzz_1e21_V_per_m2": 3.16, "asymmetry": 0.3, "isotope": "91Zr", "quadrupole_coupling_size_MHz": 13.5, "highest_NQR_line_MHz": 3.97}, "Pt1": {"Vzz_1e21_V_per_m2": -9.73, "asymmetry": 0.7, "Vzz_axis": "along a (towards a neighbouring Pt)"}, "Pt2": {"Vzz_1e21_V_per_m2": -19.0, "asymmetry": 0.01, "Vzz_axis": "along a (along its bonds to Pt and Zr)"}}}, "structure": {"cell": {"a": 14.725, "b": 4.973, "c": 4.91}, "sites": [["Zr", "8g", 0.1107, 0.2376, 0.25], ["Pt", "4c", 0, 0.7059, 0.25], ["Pt", "8g", 0.1953, 0.7318, 0.25]], "relaxed_in": "r²SCAN", "starting_structure": "a guess, made by putting other elements into a structure that a learned potential had relaxed, and scaling its cell"}, "ground_state": {"method": "r²SCAN", "program": "dft", "energy_above_hull_meV_per_atom": 38, "magnetic_order": "none"}, "notes_on_the_results": {"notes": ["By Löwdin's projections in the DFT code, Pt1's d orbitals hold 8.95 electrons, and dxy + dx²−y² − (dxz + dyz)/2 − dz² is +0.06, with z along the axis of Vzz; Pt2's d orbitals hold 8.95 electrons, and dxy + dx²−y² − (dxz + dyz)/2 − dz² is +0.05, with z along the axis of Vzz. These counts move charge from anions to cations, so they compare only between sites with like neighbours, and to about 0.03 electron. A positive imbalance makes Vzz more positive, but uneven p orbitals, which aren't counted, often outweigh it.", "The gradient at Pt1 and Pt2 is what is left of large parts that cancel.", "At Zr, a coarser mesh of k-points may change the gradient by up to a quarter, or by 0.04 × 10²¹ V/m² where it is small.", "We haven't compared a gradient at Pt1 and Pt2 with measurement, so the known error doesn't cover it."]}, "run_times": {"this_property": ["r²SCAN single point with electric field gradients (10 atoms, 2,304 k-points): 66 s on 16 vCPUs (Intel Xeon).", "r²SCAN single point with electric field gradients on a coarser k-mesh as a check (10 atoms, 972 k-points): 86 s on 4 vCPUs (Intel Xeon).", "r²SCAN single point (10 atoms, 480 k-points): 37 s on 4 vCPUs (AMD EPYC).", "Together these used 26 vCPU-minutes."]}}